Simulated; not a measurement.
{"formula": "SrIr2Zn9", "space_group": "I4_1/amd", "property": "plasma frequency and Fermi velocity", "method": {"name": "r²SCAN", "program": "The DFT code and BoltzTraP2 26.3.1", "known_error": "In our tests on 28 metals, its plasma frequencies missed the measured ones by 13% in the median and were mostly too high, most of all in the magnets Fe and FeSn, at 1.7 and 2.6 times the measured."}, "notes": ["BoltzTraP2 interpolated the bands from 943 irreducible k-points. The sums over the Fermi surface are at 300 K, without spin–orbit coupling. The plasma frequency is Drude's, unscreened. All electrons are taken to have one mean free path λ, which isn't calculated. Correlations that make electrons heavier are left out."], "values": {"plasma_frequency_eV": 3.57, "rms_fermi_velocity_1e5_m_per_s": 4.8, "resistivity_times_mean_free_path_1e-16_ohm_m2": 20.1, "lowest_plasma_frequency_eV": 3.47, "highest_plasma_frequency_eV": 3.76, "resistivity_times_mean_free_path_along_best_axis_1e-16_ohm_m2": 18.6, "resistivity_times_mean_free_path_along_worst_axis_1e-16_ohm_m2": 20.9}, "structure": {"origin_choice": 2, "cell": {"a": 10.55, "c": 6.94}, "sites": [["Sr", "4a", 0, 0.75, 0.125], ["Ir", "8d", 0, 0, 0.5], ["Zn", "4b", 0, 0.25, 0.375], ["Zn", "32i", 0.123, 0.0416, 0.1869]], "relaxed_in": "r²SCAN", "starting_structure": "a calculated one from the Alexandria database"}, "ground_state": {"method": "r²SCAN", "program": "dft", "energy_above_hull_meV_per_atom": 0, "magnetic_order": "none"}, "notes_on_the_results": {"notes": ["The plasma frequency is 3.47 eV in the ab plane and 3.76 along c, with a root mean square of 3.57. On their own k-mesh, these sums have 0.34 states per eV and atom at the Fermi level.", "The resistivity times λ is 20.9 × 10⁻¹⁶ Ω m² in the ab plane and 18.6 along c, with a harmonic mean of 20.1."]}, "run_times": {"this_property": ["r²SCAN single point with band energies, 9 runs (24 atoms, 160 k-points): from 21 s (bands at 36 k-points) to 4.3 min (bands at 943 k-points) on 16 vCPUs, summing to 14 min.", "BoltzTraP2, band interpolation and Boltzmann transport, 5 runs (24 atoms): from 4 s (8 bands, 36 irreducible k-points) to 13 s (8 bands, 943 irreducible k-points) on 4 vCPUs (AMD EPYC), summing to 36 s.", "Together these used 3.7 vCPU-hours."]}}